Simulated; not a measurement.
{"formula": "Tl3LaNp2Te6", "space_group": "C2/m", "property": "refractive index and optical absorption", "method": {"name": "r²SCAN+rVV10 by independent particles, moved to HSE06's gap, without excitons, local fields, phonons or spin–orbit coupling", "program": "dft", "known_error": "We have no test on magnets, and in our tests on 54 other crystals with direct gaps over 1.2 eV, it missed the refractive index measured below the gap by 3% on average."}, "notes": ["Spin–orbit coupling, which is left out, splits a partly filled f shell, and may change the gap and this spectrum markedly.", "The onsets share the error of HSE06's gap. We have no test on such magnets, and in our tests on four magnetic dioxides of actinides HSE06 missed the measured gap by 0.3 eV on average.", "The remaining notes are on the crystal's structure and ground state.", "A partly filled 5f shell has several states in r²SCAN, and a calculation can end in one that is up to 0.1 eV per atom above the lowest, with another gap and another ranking of the magnetic orders.", "The ground state's moments on neptunium are the spins alone, without the orbital moments that spin–orbit coupling brings. The real moments on neptunium, and their order, may be quite different, or they may vanish.", "With moments on an open 5f shell, the gap in r²SCAN+rVV10 was typically one to two thirds of HSE06's in our tests, both without spin–orbit coupling, which may narrow them.", "r²SCAN+rVV10 can choose the wrong magnetic order, or give one to a crystal that really has none."], "values": {"refractive_index_at_long_wavelengths": 2.98, "electronic_permittivity": 8.86, "refractive_index_at_589_nm": 3.72, "refractive_index_at_589_nm_by_polarisation": {"perpendicular to the ab plane": 3.24, "along a": 3.96, "along b": 3.99}, "birefringence_at_long_wavelengths": 0.145, "birefringence_at_589_nm": 0.748, "abbe_number": null, "onset_of_direct_absorption_at_1_per_μm_eV": 1.99, "onset_above_band_gap_eV": 0.77, "onset_of_direct_absorption_at_10_per_μm_eV": 2.04, "direct_absorption_at_589_nm_per_μm": 18, "efficiency_of_an_ideal_solar_cell_0.5_μm_thick_by_direct_absorption_percent": 12.5}, "structure": {"cell": {"a": 7.909, "b": 13.697, "c": 8.451, "beta": 108.18}, "sites": [["Tl", "2a", 0, 0, 0], ["Tl", "4g", 0, 0.3346, 0], ["La", "2d", 0, 0.5, 0.5], ["Np", "4h", 0, 0.1669, 0.5], ["Te", "4i", 0.2348, 0, 0.7208], ["Te", "8j", 0.2436, 0.3307, 0.7225]], "relaxed_in": "r²SCAN+rVV10", "starting_structure": "a calculated one from the Alexandria database"}, "ground_state": {"method": "r²SCAN+rVV10", "program": "dft", "energy_above_hull_meV_per_atom": 0, "magnetic_order": "antiferromagnetic"}, "notes_on_the_results": {"notes": ["Every transition is moved up by 0.57 eV, which makes the least direct gap 1.87 eV, as in HSE06. The band gap in HSE06 is 1.22 eV, and without phonons nothing is absorbed between the two.", "The transition across r²SCAN+rVV10's least direct gap is forbidden or nearly so: its Kane energy 2|p|²/m is under 0.01 eV. The first transition at that point whose mean Kane energy is 1 eV or more lies 0.57 eV higher.", "Some polarisation reaches 1 per μm at 1.98 eV, and at 2.27 eV all of them do, a spread of 0.28 eV. The first polarisation lies along b and the last perpendicular to the ab plane, 90° apart.", "Up to 9 eV, the mean ε₂, smoothed by 0.1 eV, has peaks of 5.1 at 2.2 eV, 5.6 at 2.6 eV, 16 at 5.0 eV and 3.2 at 8.4 eV.", "Light of 589 nm lies above the direct gap, so the index there is the real part of a complex one, which we haven't tested and which can change fast with the wavelength. The mean index doesn't rise from 656 nm to 486, where it is 3.57 and 3.29, so it has no Abbe number.", "Sunlight (AM1.5G) offers 39.2 mA/cm² above the band gap of 1.22 eV, of which a film 500 nm thick on a mirror, with no reflection at its front, absorbs 15.2 by direct transitions. With only the radiative loss of a perfect absorber with that gap, a film's efficiency would be 12.5%. With so indirect a gap a real film also absorbs with a phonon's help, as silicon does, and could be far more efficient.", "In a magnet one shift for all transitions is crude, and those within an ion's own shell, which colour many such crystals, are missing. With Tl and Np, spin–orbit coupling could lower the edge by anything from almost nothing to about 1.2 eV, and no value from this spectrum is corrected for that. If p, d or f levels of Tl, Np and Te form a band edge, spin–orbit coupling mixes them, which can brighten a weak or forbidden transition, though not one that parity forbids, and can shrink the spread between polarisations. r²SCAN+rVV10 misplaces the f levels of La and Np, so the transitions from or to them are unreliable."]}, "run_times": {"this_property": ["HSE06 single point with band energies, 2 runs (24 atoms, 12 k-points, bands at 5 k-points, spin-polarised): 22 to 37 min each on 32 vCPUs (Intel Xeon).", "PBEsol+U single point, 2 runs (24 atoms, 4 k-points, spin-polarised): 51 s to 3.1 min each on 4 vCPUs (Intel Xeon).", "PBEsol+U single point (24 atoms, 4 k-points, spin-polarised): 3.1 min on 16 vCPUs (Intel Xeon).", "PBEsol+U search for the lowest filling of the orbitals (24 atoms, 4 k-points, spin-polarised, light settings): 12 min on 4 vCPUs (Intel Xeon).", "r²SCAN+rVV10 single point with independent-particle optics, 2 runs (24 atoms, 50 k-points, spin-polarised): 11 min (1 k-point for the optics, 113 empty bands) and 29 min (219 empty bands, k·p interpolation between the k-points) on 32 vCPUs.", "Together these used 54 vCPU-hours."]}}